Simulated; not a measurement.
{"formula": "TmCoSi", "space_group": "Pnma", "property": "orbital make-up of the electronic states", "method": {"name": "r²SCAN, with Löwdin's projections of the states", "program": "our DFT code", "known_error": "In our tests on 61 crystals, our DFT code and VASP agreed within 0.05 eV on a centre and 1 point on a share nine times in ten, but another choice of orbitals often changes a share by 10 to 60% of itself, and typically moves a centre by 0.1 eV, or by 0.3 for an early metal's d and 0.7 for a metal's p."}, "notes": ["Our DFT code projects the states on free atoms' orbitals, made orthogonal by Löwdin's method, and our own script averages over energy, so counts and shares are approximate.", "A shell's centre is the mean energy of the middle 80% of its filled states, over all its element's atoms, and its marks are the means around their 10% and 90% points. Its count includes its share of the bonds, so a formally empty shell has one too.", "Energies are from the Fermi level, and states are counted down to −12 eV, or −17 for Tm 5d and Si 3p. A shell may have gaps between its marks, so its centre is a mean and needn't be a level. Weight in a distant band can pull a mark far out, and the centre too.", "Densities of states are of both spins, and are converged to about 5%, except beside narrow peaks and in dips. Those at the Fermi level are averaged over about 0.1 eV, so beside a steep edge they take in its tail.", "The rest of the states lies in shells that aren't named, such as most elements' outer s, or in no orbital, as between the atoms. Most metals' empty p shells aren't projected on, so their neighbours' counts and shares take in part of that weight.", "The d shell of Tm is wide enough to take in part of the neighbours' states, so its weight in the filled states and at the Fermi level can be too high.", "The remaining notes are on the crystal's structure and ground state.", "A real form can lie above another if it is made at high pressure or temperature. DFT can also misrank two forms, as r²SCAN puts rutile above anatase, and hcp Co above bcc.", "Tm is calculated as trivalent, with its 4f electrons held in the core, so their moment and levels are left out. Its PAW file is pslibrary's, regenerated with an added f projector that was set by agreement with VASP.", "r²SCAN puts the magnetic metals Cr, Fe and Co too low in energy beside many of their compounds, so one that has been made can seem unstable, most of all where that element is among its competing phases.", "r²SCAN can give a metal moments that are too large, or that the real one lacks, and can choose the wrong order."], "caution": "The crystal's structure or ground state is in some doubt; see the notes after the results.", "values": {"filled_shells": {"Tm 5d": {"electrons_per_atom": 2.3, "centre_eV": -2.7, "lower_mark_eV": -7.3, "upper_mark_eV": -0.5}, "Co 3d": {"electrons_per_atom": 7.9, "centre_eV": -1.87, "lower_mark_eV": -3.4, "upper_mark_eV": -0.7}, "Si 3p": {"electrons_per_atom": 3.1, "centre_eV": -3.09, "lower_mark_eV": -5.0, "upper_mark_eV": -0.8}}, "states_at_the_fermi_level_per_eV_per_atom": 0.63, "mean_states_per_eV_per_atom_in_ranges_from_the_fermi_level": {"−1.5 to 0 eV": 1.03, "−0.3 to 0 eV": 0.58, "0 to 0.3 eV": 0.48, "0 to 1.5 eV": 0.47}, "shares_at_the_fermi_level_percent": {"Co 3d": 42, "Tm 5d": 29, "Si 3p": 21, "the rest": 9}, "states_at_the_fermi_level_per_eV_per_atom_of_its_element": {"Tm 5d": 0.55, "Co 3d": 0.79, "Si 3p": 0.39}}, "structure": {"cell": {"a": 6.755, "b": 4.142, "c": 6.869}, "sites": [["Tm", "4c", 0.0173, 0.25, 0.194], ["Co", "4c", 0.3462, 0.25, 0.9327], ["Si", "4c", 0.1969, 0.25, 0.6035]], "relaxed_in": "r²SCAN", "starting_structure": "a calculated one from the Materials Project"}, "ground_state": {"method": "r²SCAN", "program": "our DFT code", "energy_above_hull_meV_per_atom": 9, "magnetic_order_without_4f_moments": "antiferromagnetic"}, "notes_on_the_results": {"notes": ["Within 1.5 eV of the Fermi level the density of states, per eV and atom and averaged over about 0.1 eV, is highest (1.51) at −1.20 eV. It stays above half of that from −2.18 to −0.43 eV, which reaches beyond those 1.5 eV. Within 1.5 eV of the Fermi level it is lowest (0.22) at +0.40 eV.", "The remaining notes are on the crystal's structure and ground state.", "The crystal lies 9 meV per atom above another structure of this formula, one built by analogy with a form of TbCoSi, in space group P4/nmm."]}, "run_times": {"this_property": ["Our DFT code, r²SCAN single point with density of states (12 atoms, 270 k-points, 1,600-point k-mesh for the density of states, spin-polarised): 1.8 min on 16 vCPUs (AMD EPYC)."]}}